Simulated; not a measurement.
{"formula": "ZnNi4O5", "space_group": "Immm", "property": "surface energy and band edges", "of": {"face": "(1 0 5)", "termination": "ZnNi4O5, with ZnNi4O5 at 2.10 Å beneath it as cut"}, "method": {"name": "r²SCAN+U (U = 2.4 eV on Ni) on a slab, with HSE06 for the band edges that are marked so", "program": "dft", "known_error": "Magnets with a gap are untested, and on ten faces of other crystals ionisation energies were on average 0.8 eV too low in r²SCAN and 0.4 eV off in HSE06, and up to 1.7 and 1.1 too low. No slab in those tests had a U."}, "notes": ["The slab was started in the crystal's magnetic order, and no other was tried at the face.", "The band edges are the crystal's own, and leave out the face's states in the gap.", "The moments are sizes, for each element's outermost atoms, however deep those lie. Each is within a sphere whose radius is about 0.4 of its atom's shortest bond, so a change in that bond at the face changes the value by that alone.", "The cut breaks 18.2 Ni–O (2.09 to 2.11 Å) and 4.5 Zn–O (2.12 Å) bonds per nm², for the two new faces together.", "With a U, the d or f electrons at a face may have several states, and no other was sought.", "The slab is bare and stoichiometric. A learned potential (PET-OMat) chose its cut and starting positions, from which r²SCAN+U relaxed it, with its middle held. A reconstruction may have been missed.", "The remaining notes are on the crystal's structure and ground state.", "In our tests on oxides of divalent Mn or Ni, the gap in r²SCAN with a U was mostly too narrow, by up to 1.8 eV.", "r²SCAN+U can choose the wrong magnetic order, or give one to a crystal that really has none."], "structure": {"cell": {"a": 2.974, "b": 4.195, "c": 14.848}, "sites": [["Zn", "2a", 0, 0, 0], ["Ni", "4i", 0, 0, 0.2008], ["Ni", "4i", 0, 0, 0.3994], ["O", "2d", 0.5, 0, 0.5], ["O", "4j", 0.5, 0, 0.102], ["O", "4j", 0.5, 0, 0.3003]], "relaxed_in": "r²SCAN+U (U = 2.4 eV on Ni)", "starting_structure": "a calculated one from the Materials Project", "slab": {"atoms": 160, "thickness_A": 16.8, "surface_cell": {"a": 8.39, "b": 10.72, "gamma": 101.3}}}, "values": {"surface_energy_J_per_m2": 1.07, "ionisation_energy_eV": 5.06, "electron_affinity_eV": 2.25, "ionisation_energy_hse06_eV": 5.61, "electron_affinity_hse06_eV": 1.76, "gap_at_face_eV": 2.49, "empty_surface_states_below_conduction_bottom_eV": 0.33, "tensile_surface_stress_averaged_over_directions_N_per_m": 3.7, "outer_atoms_move_out_from_slab_middle_A": {"O": -0.01, "Ni": -0.04, "Zn": -0.01}, "moment_within_spheres_of_topmost_atoms_μB": {"Ni": 1.65}, "their_moment_within_spheres_in_the_crystal_μB": {"Ni": 1.67}}, "ground_state": {"method": "r²SCAN+U", "program": "dft", "energy_above_hull_meV_per_atom": 24, "magnetic_order": "antiferromagnetic"}, "run_times": {"this_property": ["The learned potential PET-OMat, first guess at the structure, which DFT may not use (20 atoms): 10 s on 4 vCPUs (AMD EPYC).", "The learned potential PET-OMat, screening and relaxations of candidate slabs, 5 runs: from 11 s (at most 96 atoms) to 2.9 min (at most 96 atoms, 7 faces) on 16 vCPUs (AMD EPYC), summing to 7.1 min.", "r²SCAN+U relaxation in a fixed cell, 6 runs (spin-polarised, cell with vacuum): from 71 s (100 atoms, 4 k-points, 4 steps) to 8.0 min (160 atoms, 6 k-points, 4 steps) on 16 vCPUs, summing to 18 min.", "r²SCAN+U single point, 11 runs (spin-polarised): from 31 s (20 atoms, 84 k-points) to 4.8 min (120 atoms, 12 k-points, cell with vacuum) on 16 vCPUs (Intel Xeon), summing to 24 min.", "r²SCAN+U single point (20 atoms, 72 k-points, spin-polarised): 51 s on 4 vCPUs (Intel Xeon).", "r²SCAN+U single point with band energies, 3 runs (spin-polarised, cell with vacuum): from 4.7 min (160 atoms, 7 k-points, bands at 19 k-points) to 22 min (160 atoms, 6 k-points, bands at 17 k-points) on 16 vCPUs, summing to 38 min.", "r²SCAN+U single point with band energies (20 atoms, 60 k-points, bands at 1 k-point, spin-polarised): 51 s on 4 vCPUs (Intel Xeon).", "HSE06 single point with band energies (20 atoms, 60 k-points, bands at 2 k-points, spin-polarised): 2.1 min on 16 vCPUs (Intel Xeon).", "HSE06 single point, 3 runs (spin-polarised, cell with vacuum): from 9.5 min (100 atoms, 5 k-points) to 23 min (80 atoms, 6 k-points) on 16 vCPUs, summing to 53 min.", "Together these used 38 vCPU-hours.", "These runs were for 3 cuts of its faces together."]}}